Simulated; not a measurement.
{"fragment": "SiH4", "formula": "SiH4", "face": "Rh(211)", "about": "Part of a network of reactions for the thermal atomic layer deposition of Rh on itself. The slab was cut from the crystal at rev-vdW-DF2's lattice (a = 3.811 Å), and is 8.4 Å thick, with its lowest 50% of atoms held. It has (111) terraces three atoms wide, between (100) steps. In rev-vdW-DF2's tests of this slab with Cl, CO and an adatom, a finer k-mesh than the energies' moved an energy of adsorption by up to 0.02 eV (1.3%), a wider cell (where the site was the same) by 0.006 eV (0.4%), and more held layers by 0.03 eV (1.7%), where the percentages are of those energies' mean size. The clean slab has no moment in rev-vdW-DF2, but r²SCAN+rVV10 has a magnetic state that is 2 meV an atom lower, which isn't used.", "method": "Plane-wave PAW DFT. rev-vdW-DF2 made the structures and vibrations, from starts that learned potentials proposed, and r²SCAN+rVV10, optB88-vdW and RPBE are single points on those structures. optB88-vdW is close kin to rev-vdW-DF2, so their agreement shows little, and RPBE has no dispersion, so it binds large fragments too weakly. A star marks what is adsorbed. Each fragment is alone in its cell on a clean face, where a film that grows is crowded and rough. Energies are electronic, with no zero-point energy unless they say so. The slab is Rh72, with its lowest 36 atoms held, in a cell of 1.07 nm² by 25 Å, with a dipole correction. Its k-mesh is 2×2 shifted for structures and 3×3 for energies, which are extrapolated from a Gaussian smearing of 0.2 eV. Each energy had a search for lower electronic states. rev-vdW-DF2's also tested for a magnet, and the other methods have spin only where it found one. Free molecules and solids were relaxed in rev-vdW-DF2 too, in cells and meshes of their own, and each method has one cutoff for them and the slab. Atoms count as bonded within 1.22 times the sum of their covalent radii plus 0.1 Å, and hollows of different stacking aren't told apart. Wavenumbers are with the slab held still, so by the reduced mass the stretch of a bond to one of its atoms is too low, by up to about half where that atom is much the lighter.", "search": "The learned potential PET-MAD relaxed 32 starts, which were made by bringing the free molecule down onto the face, so a form that lies behind a barrier isn't among them. Another learned potential relaxed 96 more starts. DFT relaxed 2 of the proposed structures.", "known_errors": ["Against 9 binding energies of H, O and small molecules on Ru, Rh and Ir, derived from measurements, the mean absolute error was 0.33 eV (29% of the mean size) in rev-vdW-DF2, 0.49 (43%) in r²SCAN+rVV10, 0.33 (29%) in optB88-vdW and 0.29 (25%) in RPBE. In rev-vdW-DF2, all of them were too strong. RPBE's error is mostly that of NH₃ and two alkanes, which it binds too weakly or not at all. In rev-vdW-DF2, 7 differences between them of over 0.2 eV (0.61 on average) were 25% off, and 100% had the right sign. So rev-vdW-DF2 missed our pass mark (0.2 eV and 25%, with differences under 50% off and 85% right in sign). Trends between faces are barely tested. No measured case had a halogen, a precursor or a large ligand, or was on Mo or a compound.", "A random 75 early fragments were searched again, about three times as hard and from another seed. In rev-vdW-DF2 that found a state over 0.1 eV lower (3% of a mean formation energy) in 6 of them, by at most 0.8 eV. The larger ones among them had had about 50 to 65 starts on PET-MAD, where later ones have 112."], "first_starts_that_became_something_else_on_PET-MAD": {"SiH* + 3 H*": 22, "SiH3* + H*": 8, "SiH2* + 2 H*": 2}, "outcome": "No minimum was found in which it stays whole. In rev-vdW-DF2 the lowest of its starts relaxed to SiH* + 3 H*.", "run_times": ["a search for a fragment's poses with the learned potential PET-MAD (77 atoms): 154 s on 16 vCPUs (AMD EPYC).", "relaxations with a learned potential, and not DFT (77 atoms): 19 s on one shared H100.", "rev-vdW-DF2 relaxation of a slab, 3 runs (72 to 77 atoms): 34 to 450 s each on 16 vCPUs (AMD EPYC, Intel Xeon).", "rev-vdW-DF2 single point on a slab, with a search for lower electronic states, 2 runs (72 atoms): 25 to 363 s each on 16 vCPUs (AMD EPYC).", "r²SCAN+rVV10 single point on a slab, with a search for lower electronic states (72 atoms): 122 s on 16 vCPUs (AMD EPYC).", "optB88-vdW single point on a slab, with a search for lower electronic states (72 atoms): 38 s on 16 vCPUs (AMD EPYC).", "RPBE single point on a slab, with a search for lower electronic states (72 atoms): 29 s on 16 vCPUs (AMD EPYC)."]}